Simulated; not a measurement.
{"formula": "Ca2AgGa4Al3", "space_group": "P-4m2", "property": "Bader charges", "method": {"name": "r²SCAN, with Bader's analysis of the density", "program": "our DFT code", "known_error": "In our tests on over 100 crystals, our DFT code's and VASP's mean charges of an element differed by 0.01 e in the median, and by about 0.3 e at most, in perchlorates, where our DFT code's match a calculation with all the electrons."}, "notes": ["Sites are numbered by element in the order of the structure's list, and are given only where an element's atoms differ by 0.05 e or more.", "A Bader charge is not an oxidation state: in a salt it's usually smaller, and in an alloy it also counts how the atoms share the space.", "Our own script averages the atoms' charges, and gives any maximum of the density on a bond between two like atoms of a non-metal or metalloid to those atoms.", "Electrons between the atoms, as in an electride, count as an atom's unless the density has a maximum there."], "structure": {"cell": {"a": 4.256, "c": 11.091}, "sites": [["Ca", "2g", 0, 0.5, 0.2491], ["Ag", "1a", 0, 0, 0], ["Ga", "1c", 0.5, 0.5, 0.5], ["Ga", "1d", 0, 0, 0.5], ["Ga", "2g", 0, 0.5, 0.8603], ["Al", "1b", 0.5, 0.5, 0], ["Al", "2g", 0, 0.5, 0.6358]], "relaxed_in": "r²SCAN", "starting_structure": "a calculated one from the Alexandria database"}, "values": {"mean_charges_e": {"Ca": 1.39, "Ag": -0.64, "Ga": -1.31, "Al": 1.03}, "charges_of_unlike_sites_e": {"Ga1": -1.17, "Ga2": -1.18, "Ga3": -1.44, "Al1": 1.12, "Al2": 0.98}, "mean_basin_volumes_Å3": {"Ca": 14.8, "Ag": 23.1, "Ga": 26.9, "Al": 13.6}}, "ground_state": {"method": "r²SCAN", "program": "our DFT code", "energy_above_hull_meV_per_atom": 39, "magnetic_order": "none"}, "run_times": {"this_property": ["Our DFT code, r²SCAN single point with Bader charges (10 atoms, 432 k-points): 46 s on 4 vCPUs (AMD EPYC)."]}}